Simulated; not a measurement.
{"material": "amorphous Ge₁₂Te₇₀Se₁₈", "family": "selector and phase-change alloys", "design": {"base": "Te", "second": "Ge", "second_percent": 12, "third": "Se", "third_percent": 18, "fourth": null, "fourth_percent": 0}, "nominal_atomic_percent": {"Ge": 12.0, "Se": 18.0, "Te": 70.0}, "method": "One cell of this glass, which learned potentials quenched from the melt and DFT then relaxed. One cell's values scatter about the glass's. The melts were cooled under a load, which was chosen to bring six trial glasses near their measured densities. So fast a quench leaves more disorder than a real glass has, and the composition may really crystallise or unmix. VASP then calculated the cells in r²SCAN+rVV10 at one k-point, without spin. A cell counts as relaxed if no force is over 0.15 eV/Å. A learned potential proposes how the ions follow a strain or a field, and directions in which it slides are pinned. That can leave one cell's modulus a fifth too high. The moduli are Voigt's averages, an upper bound. Neighbours are counted within 0.4 Å of the sum of their covalent radii but not across four-membered rings, and their means are over the atoms. The mean bond length averages each kind of bond's median. The formation energy is from the elements' crystals and molecules, whose runs had their own cutoff and k-meshes, with no correction. The electrons' responses are plain r²SCAN's. The spectrum is of independent electrons on a finer mesh, with the empty bands raised by HSE06's shift. Tauc's line is fitted where α is 100,000 to 400,000 per cm. The index is at 1550 nm, from that spectrum alone. The index leaves out the defects' absorption, below the Tauc gap or under 0.25 eV in r²SCAN. A nearly gapless cell's index can be a fifth from the others'.", "check_against_measurements": {"summary": "Against measurements on chalcogenide films and glasses, this method's mean error, and its root-mean-square error in a change, were: density 3% low and 4% (32 cases, and 1 with no value); Young's modulus 14% low and 20% (32 cases); index 7% high and 11% (18 cases); dielectric constant κ 4% high and 24% (8 cases, and 2 with no value); Tauc gap 22% low and 29% (27 cases). Over amorphous materials of all sorts, they were 1% high and 2% for 50 bond lengths, and 1% high and 13% for 53 coordination numbers. Between like materials the Tauc gap did no better than predicting no change. There were too few cases to judge dielectric constant κ. No formation energy or thermal conductivity was compared.", "properties": {"density": {"bar": "met", "least_change_taken_as_resolved": "10%"}, "Young's modulus": {"bar": "missed, with an error in a change of 20%, against a bar of 13% and 44% for predicting no change", "least_change_taken_as_resolved": "22%"}, "refractive index": {"bar": "missed, with an error in a change of 11%, against a bar of 3.5% and 22% for predicting no change", "least_change_taken_as_resolved": "13%"}, "mean bond length": {"bar": "missed, with an error in a change of 2.7% among films, against a bar of 2% and 22% for predicting no change", "least_change_taken_as_resolved": "4%"}, "mean coordination number": {"bar": "missed, with an error in a change of 13% (15% among films), against a bar of 10% and 69% for predicting no change", "least_change_taken_as_resolved": "17%"}}, "failed": {"Tauc gap, between like materials": "an error in a change of 29%, against a bar of 9% and 24% for predicting no change"}}, "atoms_in_the_cell": {"Ge": 12, "Se": 18, "Te": 70}, "density_g_per_cm3": 5.295, "youngs_modulus_gpa": 19.52, "mean_coordination": 2.3, "mean_bond_length_angstrom": 2.659, "formation_energy_ev_per_atom": 0.037, "refractive_index": 4.233, "tauc_gap_ev": 0.689, "bulk_modulus_gpa": 14.761, "shear_modulus_gpa": 7.627, "hse06_gap_between_levels_at_gamma_ev": 0.429, "failures": ["It gave no response to a field. Its gap in r²SCAN is under 0.25 eV, which is too narrow for a finite field."], "structure_from_the_learned_potential": {"cubic_cell_side_angstrom": 15.116, "positions_angstrom": {"Ge": [[8.454, 2.313, 4.34], [2.192, 13.272, 8.099], [12.093, 2.224, 5.386], [0.547, 1.118, 4.271], [9.92, 7.542, 5.506], [7.339, 11.026, 14.077], [10.926, 14.724, 3.153], [13.825, 0.353, 0.948], [7.076, 6.596, 6.399], [2.188, 7.116, 0.017], [3.808, 5.297, 12.132], [10.408, 12.598, 0.147]], "Se": [[8.815, 7.742, 7.601], [11.971, 6.465, 6.053], [11.546, 12.613, 2.26], [10.513, 3.379, 3.897], [3.388, 8.865, 14.101], [5.474, 5.201, 13.77], [2.846, 1.742, 3.89], [8.086, 12.61, 0.607], [11.901, 14.921, 5.269], [11.744, 1.237, 1.606], [6.505, 11.878, 4.553], [3.171, 0.344, 7.733], [10.905, 14.349, 13.762], [3.955, 3.405, 10.708], [7.16, 8.841, 15.076], [0.238, 0.565, 6.586], [8.313, 6.149, 4.411], [14.097, 2.912, 4.024]], "Te": [[11.054, 10.292, 14.267], [9.097, 7.105, 13.53], [2.14, 10.933, 2.927], [13.163, 6.769, 3.821], [13.603, 10.749, 12.918], [10.181, 9.733, 4.119], [10.752, 3.347, 13.151], [12.983, 9.514, 3.809], [7.129, 4.369, 11.905], [0.864, 13.786, 10.316], [3.585, 6.577, 2.205], [11.072, 7.247, 0.394], [6.495, 11.021, 10.362], [3.965, 14.568, 4.455], [12.985, 4.402, 11.862], [5.504, 0.282, 0.561], [4.22, 7.563, 10.816], [1.704, 4.694, 3.134], [6.805, 9.452, 3.825], [1.297, 9.665, 8.902], [7.432, 7.224, 10.768], [11.483, 9.696, 9.065], [3.596, 11.138, 8.054], [11.354, 4.49, 0.721], [7.169, 14.918, 6.858], [9.578, 14.28, 9.021], [14.912, 8.0, 0.72], [14.894, 9.707, 6.407], [10.909, 4.351, 8.848], [4.881, 9.383, 1.156], [13.697, 8.07, 9.616], [5.928, 4.605, 7.64], [8.231, 2.467, 6.913], [7.874, 4.107, 0.96], [6.389, 3.436, 3.165], [13.567, 13.936, 13.912], [3.861, 6.53, 8.203], [0.254, 10.77, 0.811], [5.439, 0.284, 8.945], [2.627, 0.381, 12.752], [14.93, 4.121, 6.984], [14.875, 2.317, 14.716], [1.379, 11.473, 11.726], [5.308, 13.264, 11.493], [12.617, 2.255, 8.161], [8.63, 1.666, 14.937], [13.443, 1.833, 11.032], [5.13, 8.236, 5.857], [11.85, 13.481, 10.527], [6.879, 11.675, 7.138], [0.449, 5.069, 9.498], [14.166, 4.676, 0.857], [3.223, 1.682, 0.006], [1.368, 2.757, 10.755], [4.871, 11.795, 13.801], [10.258, 6.944, 11.0], [1.544, 13.212, 14.153], [1.955, 5.666, 5.731], [1.606, 8.708, 4.512], [8.344, 14.987, 3.4], [1.533, 5.267, 13.401], [4.288, 13.381, 1.988], [0.019, 14.168, 2.756], [7.066, 1.544, 12.665], [0.334, 13.107, 6.246], [9.694, 12.021, 7.374], [9.363, 2.66, 10.468], [8.807, 11.011, 11.937], [12.931, 12.024, 8.452], [14.128, 8.081, 12.397]]}}, "structure_relaxed_by_dft": {"cubic_cell_side_angstrom": 15.213, "positions_angstrom": {"Ge": [[8.605, 2.339, 4.336], [2.238, 13.415, 8.071], [12.193, 2.168, 5.493], [0.513, 1.075, 4.317], [10.001, 7.623, 5.581], [7.381, 11.003, 14.219], [11.063, 14.822, 3.139], [14.012, 0.388, 1.028], [7.115, 6.749, 6.477], [2.143, 7.172, 15.174], [3.739, 5.352, 12.193], [10.545, 12.589, 0.194]], "Se": [[8.904, 7.831, 7.692], [12.072, 6.548, 6.082], [11.659, 12.682, 2.309], [10.662, 3.438, 3.995], [3.384, 8.905, 14.136], [5.492, 5.251, 13.773], [2.778, 1.72, 3.84], [8.214, 12.558, 0.66], [11.961, 14.956, 5.289], [11.886, 1.241, 1.602], [6.558, 12.026, 4.738], [3.158, 0.425, 7.687], [11.026, 14.401, 13.978], [3.886, 3.497, 10.726], [7.09, 8.85, 0.038], [0.175, 0.495, 6.611], [8.363, 6.253, 4.498], [14.212, 2.89, 4.1]], "Te": [[11.213, 10.315, 14.366], [9.234, 7.194, 13.787], [2.169, 10.997, 2.927], [13.162, 6.868, 3.808], [13.708, 10.94, 13.009], [10.292, 9.784, 4.117], [10.575, 3.489, 13.233], [13.049, 9.624, 3.816], [7.04, 4.528, 11.84], [0.911, 14.001, 10.288], [3.5, 6.556, 2.154], [11.043, 7.14, 0.65], [6.53, 10.995, 10.485], [4.013, 14.733, 4.414], [12.973, 4.334, 12.08], [5.782, 0.027, 0.403], [4.223, 7.566, 10.803], [1.566, 4.73, 3.094], [6.679, 9.619, 3.841], [1.356, 9.785, 8.957], [7.585, 7.149, 10.918], [11.484, 9.95, 8.89], [3.662, 11.269, 8.112], [11.212, 4.341, 0.796], [7.24, 15.078, 6.957], [9.727, 14.483, 9.152], [14.991, 8.163, 0.619], [15.055, 9.786, 6.473], [11.003, 4.254, 8.931], [4.783, 9.466, 1.124], [13.802, 8.282, 9.597], [5.93, 4.762, 7.714], [8.417, 2.426, 6.941], [7.853, 4.049, 0.799], [6.539, 3.455, 3.117], [13.681, 14.125, 14.037], [3.788, 6.482, 8.262], [0.321, 10.881, 0.757], [5.395, 0.331, 8.934], [2.85, 0.42, 12.644], [14.881, 4.187, 7.108], [0.171, 2.463, 0.116], [1.369, 11.718, 11.764], [5.263, 13.246, 11.51], [12.694, 2.208, 8.33], [8.577, 1.482, 14.834], [13.51, 1.813, 11.259], [5.127, 8.333, 5.835], [11.866, 13.542, 10.716], [6.98, 11.624, 7.269], [0.23, 5.121, 9.65], [14.037, 4.765, 0.862], [3.733, 1.714, 14.943], [1.306, 2.822, 10.853], [4.924, 11.881, 13.922], [10.398, 7.067, 11.24], [1.656, 13.475, 14.104], [1.795, 5.716, 5.689], [1.596, 8.745, 4.55], [8.496, 15.146, 3.3], [1.448, 5.263, 13.487], [4.317, 13.413, 2.02], [15.193, 14.182, 2.855], [7.386, 1.078, 12.45], [0.341, 13.116, 6.276], [9.736, 12.12, 7.484], [9.36, 2.389, 10.534], [8.844, 11.0, 12.065], [13.071, 12.205, 8.63], [14.172, 8.248, 12.37]]}}, "run_times": ["melt and quench on a learned NEP in LAMMPS, and an anneal on PET-MAD-S 1.6, 6 runs (100 atoms): 943 to 971 s each on 4 vCPUs (AMD EPYC).", "r²SCAN+rVV10 relaxation in VASP, 6 runs (100 atoms): 765 to 2,453 s each on 16 vCPUs (AMD EPYC, Intel Xeon).", "r²SCAN response to a field in VASP, with no result, 3 runs: 107 to 200 s each on 16 vCPUs (AMD EPYC).", "r²SCAN+rVV10 elastic constants in VASP, 6 runs (100 atoms): 907 to 1,817 s each on 16 vCPUs (AMD EPYC, Intel Xeon).", "HSE06 levels in VASP, 4 runs (100 atoms): 194 to 358 s each on 16 vCPUs (AMD EPYC, Intel Xeon).", "r²SCAN optical spectrum in VASP, 4 runs (100 atoms): 576 to 800 s each on 16 vCPUs (AMD EPYC, Intel Xeon).", "r²SCAN response to a field in VASP (100 atoms): 4,169 s on 16 vCPUs (AMD EPYC).", "r²SCAN+rVV10 force constants in VASP (100 atoms): 688 s on 16 vCPUs (AMD EPYC)."]}